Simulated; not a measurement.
{"formula": "Ti4Rh5Zn", "space_group": "P4/mmm", "property": "electric field gradients and quadrupole couplings", "method": {"name": "r²SCAN", "program": "dft", "known_error": "In our tests on 74 crystals, 83 quadrupole couplings of various elements lay typically 10% from the measured ones, and within 25% four times in five, though small ones can be far off."}, "notes": ["The gradients are for atoms at rest. Vzz is the tensor's principal value of largest size. A coupling is the size of eQVzz/h, for the isotope's tabulated quadrupole moment Q (Stone, IAEA, INDC(NDS)-0833, 2021). A site's number counts its element's sites in the structure's order."], "caution": "Some of these results are doubtful; see the notes after them.", "values": {"sites": {"Ti1": {"Vzz_1e21_V_per_m2": 0.6, "asymmetry": 0.0, "isotope": "49Ti", "quadrupole_coupling_size_MHz": 3.57, "highest_NQR_line_MHz": 0.765}, "Ti2": {"Vzz_1e21_V_per_m2": 1.21, "asymmetry": 0.0, "isotope": "49Ti", "quadrupole_coupling_size_MHz": 7.25, "highest_NQR_line_MHz": 1.55}, "Rh1": {"Vzz_1e21_V_per_m2": -2.0, "asymmetry": 0.0}, "Rh2": {"Vzz_1e21_V_per_m2": -3.48, "asymmetry": 0.0}, "Rh3": {"Vzz_1e21_V_per_m2": -5.64, "asymmetry": 0.0}, "Zn": {"Vzz_1e21_V_per_m2": -1.07, "asymmetry": 0.0, "Vzz_axis": "along c (towards a neighbouring Ti)", "isotope": "67Zn", "quadrupole_coupling_size_MHz": 3.16, "highest_NQR_line_MHz": 0.948}}}, "structure": {"cell": {"a": 3.125, "c": 14.801}, "sites": [["Ti", "2g", 0, 0, 0.1007], ["Ti", "2g", 0, 0, 0.3072], ["Rh", "1c", 0.5, 0.5, 0], ["Rh", "2h", 0.5, 0.5, 0.2022], ["Rh", "2h", 0.5, 0.5, 0.3999], ["Zn", "1b", 0, 0, 0.5]], "relaxed_in": "r²SCAN", "starting_structure": "a calculated one from the Alexandria database"}, "ground_state": {"method": "r²SCAN", "program": "dft", "energy_above_hull_meV_per_atom": 38, "magnetic_order": "none"}, "notes_on_the_results": {"notes": ["At Ti1, Ti2, Rh1, Rh2 and Rh3, a coarser mesh of k-points may change the gradient by up to a quarter, or by 0.04 × 10²¹ V/m² where it is small."]}, "run_times": {"this_property": ["r²SCAN single point with electric field gradients (10 atoms, 2,704 k-points): 14 s on 16 vCPUs (AMD EPYC).", "r²SCAN single point with electric field gradients (10 atoms, 1,200 k-points): 20 s on 4 vCPUs (AMD EPYC).", "Together these used 5.1 vCPU-minutes."]}}